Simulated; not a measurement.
{"formula": "CsBi4Te6", "space_group": "C2/m", "property": "relaxed structure and ground state", "method": {"name": "HSEsol", "program": "dft", "in_general": "The crystal is relaxed with density functional theory in a plane-wave PAW code, using HSEsol, a hybrid of PBEsol with a quarter of exact exchange at short range, with spin. DFT starts from a learned potential's guess (PET-MAD or PET-OMat) where that lies near the starting structure, and from the starting structure too where the guess goes far. A few collinear magnetic orders are tried wherever a moment survives, and the relaxation keeps the starting symmetry unless such an order lowers it. All this is at 0 K, for perfectly ordered crystals, without zero-point energy, spin–orbit coupling, a Hubbard U or long-range dispersion forces. Here r²SCAN relaxes each crystal first and searches its magnetic orders. HSEsol then relaxes it again on a coarser k-mesh, and its energy is corrected to the usual mesh by the change that r²SCAN shows between the two. In HSE06, where we tested it, that leaves an error of about 2 meV per atom in an insulator, and up to 20 in a metal. Where both functionals give a crystal no moments and a gap of over 0.15 eV, and r²SCAN shows that the coarser mesh displaces its structure, that is corrected in the same way."}, "values": {"volume_Å3_per_atom": 36.15, "density_g_per_cm3": 7.24, "formation_energy_eV_per_atom": -0.407, "magnetic_order": "none"}, "structure": {"cell": {"a": 51.57, "b": 4.361, "c": 14.404, "beta": 100.88}, "sites": [["Cs", "4i", 0.0545, 0, 0.0148], ["Cs", "4i", 0.3131, 0, 0.9837], ["Bi", "4i", 0.0153, 0, 0.2958], ["Bi", "4i", 0.0407, 0, 0.64], ["Bi", "4i", 0.1365, 0, 0.2548], ["Bi", "4i", 0.1636, 0, 0.5938], ["Bi", "4i", 0.2647, 0, 0.2423], ["Bi", "4i", 0.2872, 0, 0.5871], ["Bi", "4i", 0.3851, 0, 0.2191], ["Bi", "4i", 0.4101, 0, 0.5567], ["Te", "4i", 0.0814, 0, 0.2925], ["Te", "4i", 0.1057, 0, 0.6043], ["Te", "4i", 0.1234, 0, 0.9226], ["Te", "4i", 0.2029, 0, 0.2611], ["Te", "4i", 0.2252, 0, 0.5769], ["Te", "4i", 0.2396, 0, 0.8987], ["Te", "4i", 0.3241, 0, 0.2572], ["Te", "4i", 0.3458, 0, 0.569], ["Te", "4i", 0.3767, 0, 0.8847], ["Te", "4i", 0.4421, 0, 0.2169], ["Te", "4i", 0.4662, 0, 0.532], ["Te", "4i", 0.4919, 0, 0.8485]], "relaxed_in": "HSEsol", "starting_structure": "a measured one from the Crystallography Open Database", "before_relaxation": {"space_group": "C2/m", "cell": {"a": 51.68, "b": 4.385, "c": 14.458, "beta": 101.48}, "sites": [["Cs", "4i", 0.0544, 0, 0.0091], ["Cs", "4i", 0.313, 0, 0.984], ["Bi", "4i", 0.015, 0, 0.2875], ["Bi", "4i", 0.0395, 0, 0.636], ["Bi", "4i", 0.1362, 0, 0.2502], ["Bi", "4i", 0.1627, 0, 0.5917], ["Bi", "4i", 0.2647, 0, 0.2411], ["Bi", "4i", 0.2876, 0, 0.5888], ["Bi", "4i", 0.3856, 0, 0.2222], ["Bi", "4i", 0.4115, 0, 0.5632], ["Te", "4i", 0.0799, 0, 0.2845], ["Te", "4i", 0.1043, 0, 0.6001], ["Te", "4i", 0.1235, 0, 0.921], ["Te", "4i", 0.202, 0, 0.2563], ["Te", "4i", 0.2249, 0, 0.5766], ["Te", "4i", 0.2396, 0, 0.9015], ["Te", "4i", 0.3245, 0, 0.2572], ["Te", "4i", 0.3467, 0, 0.5726], ["Te", "4i", 0.3772, 0, 0.891], ["Te", "4i", 0.4426, 0, 0.2194], ["Te", "4i", 0.4678, 0, 0.5388], ["Te", "4i", 0.4924, 0, 0.8594]]}}, "measured": ["Measured at an unlisted temperature: a = 51.680 Å, b = 4.385 Å, c = 14.458 Å and β = 101.48° (Lin et al., Dalton Transactions, 2016; COD 7039715). The relaxed volume is 0.9% smaller. In the measured cell, the relaxed fractional coordinates put every atom within 0.16 Å of its measured place."], "notes_on_the_results": {"notes": ["Relaxed CsBi₄Te₆: space group C2/m, 44 atoms in the primitive cell, 36.15 Å³ per atom, 7.24 g/cm³", "Neighbours: Cs1 has 10 Te at 3.98 to 4.24 Å. Cs2 has 9 Te at 3.75 to 4.09 Å. Bi1 and Bi2 have 5 Te at 2.99 to 3.49 Å and 1 Bi at 3.19 Å. Bi3 and Bi5 have 6 Te at 2.96 to 3.41 Å. Bi4, Bi6, Bi7 and Bi8 have 6 Te at 2.94 to 3.36 Å. Te1 has 4 Bi (1 at 2.99, 2 at 3.05 and 1 at 3.42 Å) and 1 Cs at 3.98 Å. Te2, Te5 and Te8 have 6 Bi at 3.02 to 3.49 Å. Te3, Te6 and Te9 have 2 Bi at 2.96 Å (95° apart) and 3 Cs at 3.75 to 4.18 Å. Te4 has 4 Bi (2 at 3.06, 1 at 3.25 and 1 at 3.41 Å) and 2 Cs at 4.09 Å. Te7 has 4 Bi (1 at 3.03, 2 at 3.04 and 1 at 3.30 Å) and 1 Cs at 3.87 Å. Te10 has 3 Bi (1 at 2.94 and 2 at 3.02 Å) and 2 Cs at 4.02 Å. Te11 has 5 Bi (1 at 2.98, 2 at 3.27 and 2 at 3.31 Å). Te12 has 2 Bi at 2.99 Å (94° apart) and 4 Cs (2 at 4.02 and 2 at 4.24 Å).", "DFT ends in this structure both from the starting structure and from a learned potential's guess. Those two relaxations were in r²SCAN, from whose result HSEsol went on.", "Formation energy: −0.407 eV per atom, from bcc Cs (space group Im-3m), rhombohedral Bi (space group R-3m) and trigonal Te (space group P3_121).", "Magnetism: no moments.", "r²SCAN had relaxed the crystal to 38.24 Å³ per atom.", "Band gap (HSEsol): no result, since the search for the band edges couldn't be completed."]}, "run_times": {"this_calculation": ["The learned potential PET-MAD, first guess at the structure, which DFT may not use (44 atoms): 12 s on 4 vCPUs (AMD EPYC).", "r²SCAN single point, 4 runs (44 atoms): from 27 s (10 k-points, spin-polarised) to 96 s (80 k-points) on 16 vCPUs (AMD EPYC), summing to 4.4 min.", "r²SCAN single point, 2 runs (44 atoms, 5 k-points): 36 to 40 s each on 4 vCPUs (Intel Xeon).", "r²SCAN relaxation, 5 runs (44 atoms): from 20 s (5 k-points, 5 steps) to 3.8 min (80 k-points, 8 steps) on 16 vCPUs (AMD EPYC), summing to 9.1 min.", "HSEsol relaxation (44 atoms, 5 k-points, 8 steps): 39 min on 32 vCPUs (AMD EPYC).", "HSEsol single point (44 atoms, 5 k-points): 7.0 min on 32 vCPUs (AMD EPYC).", "r²SCAN single point with band energies, 4 runs (44 atoms, 40 k-points): from 39 s (bands at 10 k-points) to 73 s (bands at 37 k-points) on 16 vCPUs (AMD EPYC), summing to 3.5 min.", "HSEsol single point with band energies, unfinished (44 atoms, 10 k-points, bands at 3 k-points): 10 h on 32 vCPUs (AMD EPYC).", "Together these used 349 vCPU-hours."]}}